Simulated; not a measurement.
{"formula": "SrRh6GeAs3", "space_group": "P-6m2", "property": "Bader charges", "method": {"name": "r²SCAN, with Bader's analysis of the density", "program": "our DFT code", "known_error": "In our tests on over 100 crystals, our DFT code's and VASP's mean charges of an element differed by 0.01 e in the median, and by about 0.3 e at most, in perchlorates, where our DFT code's match a calculation with all the electrons."}, "notes": ["Sites are numbered by element in the order of the structure's list, and are given only where an element's atoms differ by 0.05 e or more.", "A Bader charge is not an oxidation state: in a salt it's usually smaller, and in an alloy it also counts how the atoms share the space.", "Our own script averages the atoms' charges, and gives any maximum of the density on a bond between two like atoms of a non-metal or metalloid to those atoms.", "Electrons between the atoms, as in an electride, count as an atom's unless the density has a maximum there."], "structure": {"cell": {"a": 7.23, "c": 3.834}, "sites": [["Sr", "1a", 0, 0, 0], ["Rh", "3j", 0.5356, 0.4644, 0], ["Rh", "3k", 0.2023, 0.7977, 0.5], ["Ge", "1c", "1/3", "2/3", 0], ["As", "3k", 0.8086, 0.1914, 0.5]], "relaxed_in": "r²SCAN", "starting_structure": "a calculated one, made by putting other elements into a structure from the Materials Project or the Crystallography Open Database and relaxing it with the learned potential PET-OMat"}, "values": {"mean_charges_e": {"Sr": 1.36, "Rh": -0.24, "Ge": 0.46, "As": -0.12}, "charges_of_unlike_sites_e": {"Rh1": -0.15, "Rh2": -0.34}, "mean_basin_volumes_Å3": {"Sr": 15.9, "Rh": 16.3, "Ge": 11.7, "As": 16.1}}, "ground_state": {"method": "r²SCAN", "program": "our DFT code", "energy_above_hull_meV_per_atom": 0, "magnetic_order": "none"}, "run_times": {"this_property": ["Our DFT code, r²SCAN single point with Bader charges (11 atoms, 637 k-points): 48 s on 4 vCPUs (AMD EPYC)."]}}